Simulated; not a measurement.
{"formula": "La7PCl12", "space_group": "R-3", "property": "electric field gradients and quadrupole couplings", "method": {"name": "r²SCAN+rVV10", "program": "dft", "known_error": "In our tests on 74 crystals, 83 quadrupole couplings of various elements lay typically 10% from the measured ones, and within 25% four times in five, though small ones can be far off."}, "notes": ["The gradients are for atoms at rest. Vzz is the tensor's principal value of largest size. A coupling is the size of eQVzz/h, for the isotope's tabulated quadrupole moment Q (Stone, IAEA, INDC(NDS)-0833, 2021). A site's number counts its element's sites in the structure's order."], "caution": "Some of these results are doubtful; see the notes after them.", "structure": {"cell": {"a": 14.693, "c": 10.049}, "sites": [["La", "3a", 0, 0, 0], ["La", "18f", 0.0443, 0.1721, 0.343], ["P", "3b", 0, 0, 0.5], ["Cl", "18f", 0.0227, 0.5852, 0.165], ["Cl", "18f", 0.0458, 0.1778, 0.8398]], "relaxed_in": "r²SCAN+rVV10", "starting_structure": "a calculated one from the Alexandria database"}, "values": {"sites": {"La1": {"Vzz_1e21_V_per_m2": -0.197, "asymmetry": 0.0, "isotope": "139La", "quadrupole_coupling_size_MHz": 0.982, "highest_NQR_line_MHz": 0.21}, "La2": {"Vzz_1e21_V_per_m2": -8.46, "asymmetry": 0.01, "isotope": "139La", "quadrupole_coupling_size_MHz": 42.1, "highest_NQR_line_MHz": 9.03}, "P": {"Vzz_1e21_V_per_m2": 0.54, "asymmetry": 0.0}, "Cl1": {"Vzz_1e21_V_per_m2": -3.27, "asymmetry": 0.84, "Vzz_axis": "at 89° to its shortest bond (to La)", "isotope": "35Cl", "quadrupole_coupling_size_MHz": 6.46, "highest_NQR_line_MHz": 3.59}, "Cl2": {"Vzz_1e21_V_per_m2": -0.87, "asymmetry": 0.98, "isotope": "35Cl", "quadrupole_coupling_size_MHz": 1.72, "highest_NQR_line_MHz": 0.99}}}, "ground_state": {"method": "r²SCAN+rVV10", "program": "dft", "energy_above_hull_meV_per_atom": 54, "magnetic_order": "none"}, "notes_on_the_results": {"notes": ["By Löwdin's projections, Cl1's p orbital along the axis of Vzz holds 1.87 electrons, and the two across it 1.78 each on average; Cl2's p orbital along the axis of Vzz holds 1.81 electrons, and the two across it 1.80 each on average. These counts move charge from anions to cations, so they compare only between sites with like neighbours, and to about 0.03 electron. In our tests an imbalance of under 0.2 electron followed the gradient poorly.", "Where the asymmetry is near 1, Vzz's sign and axis say little.", "The remaining notes are on the crystal's structure and ground state.", "In r²SCAN+rVV10, a gap as narrow as this crystal's is often half the real one, or less."]}, "run_times": {"this_property": ["r²SCAN+rVV10 single point with electric field gradients (20 atoms, 4×4×4 k-mesh): 16 s on 16 vCPUs (Intel Xeon).", "r²SCAN+rVV10 single point (20 atoms, 4×4×4 k-mesh): 34 s on 16 vCPUs (Intel Xeon).", "Together these used 13 vCPU-minutes."]}}